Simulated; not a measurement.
{"formula": "MnF2", "space_group": "P4_2/mnm", "property": "relaxed structure and ground state", "method": {"name": "vdW-DF2", "program": "VASP 6.6.1", "in_general": "The crystal is relaxed with density functional theory in VASP, a plane-wave PAW code, using vdW-DF2, a nonlocal van der Waals functional, with spin. DFT starts from a learned potential's guess (PET-MAD or PET-OMat) where that lies near the starting structure, and from the starting structure too where the guess goes far. A few collinear magnetic orders are tried wherever a moment survives, and the relaxation keeps the starting symmetry unless such an order lowers it. All this is at 0 K, for perfectly ordered crystals, without zero-point energy, spin–orbit coupling or a Hubbard U. VASP gives the energies, forces and stresses, and our own optimiser moves the atoms and the cell, with the stress corrected for the finite cutoff.", "caveats": ["This functional's exchange is a GGA's, which makes a magnetic insulator's gap far too narrow, or closes it. In our test rev-vdW-DF2 gave NiCl₂ 1.0 eV, where HSE06 gave 4.2."]}, "notes": ["This functional's exchange is a GGA's, which makes a magnetic insulator's gap far too narrow, or closes it. In our test rev-vdW-DF2 gave NiCl₂ 1.0 eV, where HSE06 gave 4.2."], "values": {"volume_Å3_per_atom": 13.87, "density_g_per_cm3": 3.71, "formation_energy_eV_per_atom": -2.691, "band_gap_eV": 2.07, "least_direct_gap_eV": 2.14, "magnetic_order": "antiferromagnetic", "net_spin_moment_μB_per_formula_unit": 0.0, "largest_atomic_spin_moment_μB": 4.18}, "structure": {"cell": {"a": 4.971, "c": 3.368}, "sites": [["Mn", "2a", 0, 0, 0], ["F", "4f", 0.3029, 0.3029, 0]], "relaxed_in": "vdW-DF2", "starting_structure": "a measured one from the Crystallography Open Database", "before_relaxation": {"space_group": "P4_2/mnm", "cell": {"a": 4.874, "c": 3.311}, "sites": [["Mn", "2a", 0, 0, 0], ["F", "4f", 0.3053, 0.3053, 0]]}}, "measured": ["Measured at an unlisted temperature: a = 4.874 Å and c = 3.311 Å (Baur and Khan, Acta Crystallographica B, 1971; COD 9007535). The relaxed volume is 5.8% larger. In the measured cell, the relaxed fractional coordinates put every atom within 0.02 Å of its measured place."], "notes_on_the_results": {"notes": ["Relaxed MnF₂: space group P4_2/mnm, 6 atoms in the primitive cell, 13.87 Å³ per atom, 3.71 g/cm³", "Neighbours: Mn has 6 F (2 at 2.13 and 4 at 2.18 Å) [MnF₆ octahedron, angles 79 to 101°]. F has 3 Mn (1 at 2.13 and 2 at 2.18 Å). The shortest Mn–Mn distance is 3.37 Å.", "Formation energy: −2.691 eV per atom, from antiferromagnetic γ-Mn (space group I4/mmm, not its usual form) and F₂ molecules.", "Magnetism: antiferromagnetic, with no net moment. Spins are parallel out to 3.37 Å, and opposed in all of the Mn–Mn pairs at 3.90 Å and in none at 4.97 Å. The spins form alternating (100) layers, 2.5 Å apart. The moments within atomic spheres, whose radii are about 0.4 of each atom's shortest bond and so grow with it, are Mn ±4.18, F ±0.03 μB.", "This is the lowest state found from nine collinear starts. On the structure relaxed from parallel spins, rougher runs with fewer k-points give the states these energies in meV per Mn, by the share of Mn–Mn pairs that are opposed: this order (none at 3.39 Å, all at 3.91 Å and none at 4.98 Å), −54; half at 3.39 Å, 3/4 at 3.91 Å and none at 4.98 Å, −44; all at 3.39 Å, half at 3.91 Å and none at 4.98 Å, −35; all at 3.39 Å, half at 3.91 Å and half at 4.98 Å, −34; parallel, 0. With each relaxed and with the full k-points, this state lies 56 meV per Mn below parallel spins. The list leaves out further states, from −32 up.", "Band gap (vdW-DF2): 2.07 eV, indirect, from a point near k = (0.32, 0.32, 0.5) to Γ. The least direct gap is 2.14 eV, at Γ. Here k is in the reciprocal axes of the conventional cell."]}, "run_times": {"this_calculation": ["VASP, vdW-DF2 single point, 13 runs (spin-polarised): from 23 s (6 atoms, 48 k-points, light settings) to 2.0 min (12 atoms, 3×3×3 k-mesh, light settings) on 16 vCPUs, summing to 11 min.", "VASP, vdW-DF2 single point, 2 runs (24 atoms, 18 k-points, spin-polarised, light settings): 1.7 min each on 32 vCPUs (AMD EPYC).", "The learned potential PET-OMat, finite-difference Hessian to precondition DFT's relaxation, 2 runs (6 atoms): 8 to 10 s each on 4 vCPUs.", "VASP, vdW-DF2 relaxation, 2 runs (6 atoms, spin-polarised): 74 s (54 k-points, 3 steps) and 2.0 min (48 k-points, 4 steps) on 16 vCPUs (AMD EPYC).", "VASP, vdW-DF2 single point with band energies (6 atoms, 216 k-points, bands at 182 k-points, spin-polarised): 1.8 min on 16 vCPUs (AMD EPYC).", "Together these used 6.2 vCPU-hours."]}}